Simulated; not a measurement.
{"material": "Hf0.5Zr0.5O2 with Er on 6.25% of the cation sites and compensating vacancies on 1.56% of the O sites, as a (001) film at 0% biaxial strain", "wanted": "its permittivity, stiffness and piezoelectric constants", "series": ["Hf0.5Zr0.5O2 with 2 X on cation sites and 1 anion vacancy, in a cell of 32 formula units, as a (001) film at 0% strain: the element X changes", "Fluorite oxides with 2 Er on cation sites and 1 anion vacancy, in a cell of 32 formula units, as a (001) film at 0% strain: the host changes", "Hf0.5Zr0.5O2 with 2 Er on cation sites and 1 anion vacancy, in a cell of 32 formula units, as a (001) film: the strain changes"], "method": "Plane-wave PAW DFT in our DFT code, at 0 K, in a neutral periodic cell of 32 formula units, Hf15Zr15Er2O63, with a smooth cutoff centred at 570 eV (510 in HSE06). Structures were searched with the learned potential PET-MAD, and relaxed on the forces of r²SCAN+rVV10. The cations are in one fixed quasi-random arrangement. Vacancies and guest anions are on the lowest sites that a search of each stress-free phase found. The search for the tetragonal phase leans against forms in which Hf and Zr lose their eighth bond, so such a form can lie lower. The film is a bulk cell with no surfaces, whose plane is held at this strain from the same composition's stress-free polar phase (positive is tensile). It can stretch and shear out of that plane. The other phases are clamped to that plane, each in the lowest of the orientations that fit it best. One that wasn't found may last in an orientation that fits less well. The 4f shell of Er is held in the core. Values in r²SCAN, PBEsol and LDA are each relaxed again in that functional, on its own lattice. Gaps are between the last filled and the first empty level on four k-points that include Γ, after a search for lower electronic states, and HSE06's are on the r²SCAN+rVV10 structures. Optical permittivities and Born charges are by perturbation theory, on k-points that our DFT code refines. The ions' harmonic response, the stiffness and the Berry phases are by finite differences on the k-point (¼, ¼, ¼).", "definitions": "Permittivities are relative and at fixed strain, stiffnesses are at fixed field, and piezoelectric constants are the proper ones. All are those of one domain, with no part from moving walls, hopping defects or a change of phase. Axes 1, 2 and 3 are x, y and z, which lie along or near each cell's a, b and c. In the polar phase a is the long axis, and c points along the polarisation as counted from the fluorite structure. The tetragonal phase has a cell like the fluorite's, and its fourfold axis is that of its largest shift, which is usually a. d33f is along the normal of the film, with the plane across it clamped. A mean is a third of the trace. Stiffnesses are the slopes of the stress in the strained state, and C13 is that of σ3. The effective polar frequency is that at which one vibration with all the Born charges' strength would give the ions' part of the permittivity. The shifts are means along axis 3, for a field or a strain along it, and linearity is tested only there. Coordinations are Hoppe's effective ones.", "known_errors": ["Mean errors of r²SCAN+rVV10 against measurements at room temperature, with marks that were set beforehand: monoclinic and polar fluorites' static permittivity, 17% on 4 values (mark 25%); bulk yttria-stabilised zirconia's static permittivity, 21% on 4 values (mark 20%) and 44% on 1 change with doping, which misses; doped tetragonal and cubic films' static permittivity, 41% on 6 values (mark 25%), which misses; yttria-stabilised zirconia's optical permittivity, 9% on 1 value (mark 10%).", "For HfO2 and its alloys alone, the sizes were off by these amounts: static permittivity −31 to +145% (8 values).", "For ZrO2 and its alloys alone, the sizes were off by these amounts: static permittivity −11 to +27% (6 values); optical permittivity +9% (1 value).", "Laboratories differ by up to about half on these permittivities. Stiffnesses, piezoelectric constants, strained films and uncompensated vacancies weren't checked against measurements.", "Against denser k-meshes, in one or two doped cells, the semilocal permittivities, stiffnesses and e33 moved by 0.2% at most, and the shears' e by under 2%, but the one k-point splits tetragonal HfO2's two equal principal values by up to 6%.", "In 16 polar cells VASP, along our DFT code's patterns of shifts, differed on average by 2.9% in the ions' part of ε33, 3.7% in e33 and 0.6% in C33.", "In 3 doped hafnias, the standard deviation between two or three quasi-random arrangements was 0 to 2% in the monoclinic phase's mean static permittivity, 1 to 5% in the polar one's, 18 to 39% in the tetragonal one's and 7 to 43% in e33.", "In 5 doped zirconias, the standard deviation between two or three quasi-random arrangements was 0 to 1% in the monoclinic phase's mean static permittivity, 1 to 10% in the polar one's, 2 to 7% in the tetragonal one's and 3 to 32% in e33."], "doubts": ["Some of these results are doubtful; see the notes after them."], "phases": {"polar orthorhombic (Pca2₁)": {"mean_static_permittivity": {"r²SCAN+rVV10": 22.8, "r²SCAN": 23.5, "PBEsol": 24.0, "LDA": 22.7}, "static_permittivity_normal_to_the_film": {"r²SCAN+rVV10": 24.5, "r²SCAN": 25.2, "PBEsol": 25.3, "LDA": 24.0}, "static_permittivity_11_22_33": {"r²SCAN+rVV10": [19.8, 24.0, 24.5], "r²SCAN": [20.3, 24.9, 25.2], "PBEsol": [21.0, 25.8, 25.3], "LDA": [19.8, 24.3, 24.0]}, "mean_optical_permittivity": {"r²SCAN+rVV10": 4.83, "r²SCAN": 4.8, "PBEsol": 5.25, "LDA": 5.25}, "e33_C_per_m2": {"r²SCAN+rVV10": -1.4, "r²SCAN": -1.23, "PBEsol": -1.3, "LDA": -1.49}, "e31_C_per_m2": {"r²SCAN+rVV10": -1.27, "r²SCAN": -1.52, "PBEsol": -1.22, "LDA": -0.89}, "e32_C_per_m2": {"r²SCAN+rVV10": -1.55, "r²SCAN": -1.53, "PBEsol": -1.46, "LDA": -1.44}, "e15_C_per_m2": {"r²SCAN+rVV10": -0.18, "r²SCAN": -0.24, "PBEsol": -0.18, "LDA": -0.1}, "e24_C_per_m2": {"r²SCAN+rVV10": 0.65, "r²SCAN": 0.65, "PBEsol": 0.69, "LDA": 0.72}, "d33f_pm_per_V": {"r²SCAN+rVV10": -3.71, "r²SCAN": -3.24, "PBEsol": -3.58, "LDA": -3.95}, "C11_C22_C33_GPa": {"r²SCAN+rVV10": [376, 387, 381], "r²SCAN": [356, 386, 384], "PBEsol": [361, 372, 368], "LDA": [396, 391, 381]}, "C23_C13_C12_GPa": {"r²SCAN+rVV10": [128, 117, 151], "r²SCAN": [127, 109, 141], "PBEsol": [126, 117, 147], "LDA": [135, 133, 167]}, "C44_C55_C66_GPa": {"r²SCAN+rVV10": [87, 83, 119], "r²SCAN": [85, 77, 114], "PBEsol": [81, 78, 113], "LDA": [85, 86, 122]}, "gap_eV": {"r²SCAN+rVV10": 3.78, "r²SCAN": 3.86, "PBEsol": 3.39, "LDA": 3.35, "HSE06": 4.9}, "lattice_constants_A": {"r²SCAN+rVV10": [5.261, 5.054, 5.09], "r²SCAN": [5.277, 5.065, 5.105], "PBEsol": [5.252, 5.049, 5.083], "LDA": [5.206, 5.011, 5.041]}, "what_explains_them_in_r²SCAN+rVV10": {"angles_deg": [89.7, 90.0, 90.0], "volume_per_cation_site_A3": 33.83, "density_g_per_cm3": 8.264, "by_element": {"Er": {"coordination": 6.4, "bond_A": 2.248, "bader_charge_e": 2.2, "mean_born_charge_e": 3.92, "shift_against_O_pm_per_MV_per_cm": 1.01, "shift_against_O_pm_per_percent_of_strain": -1.66}, "Hf": {"coordination": 6.7, "bond_A": 2.131, "bader_charge_e": 2.73, "mean_born_charge_e": 5.22, "shift_against_O_pm_per_MV_per_cm": 0.79, "shift_against_O_pm_per_percent_of_strain": -1.03}, "Zr": {"coordination": 6.6, "bond_A": 2.142, "bader_charge_e": 2.69, "mean_born_charge_e": 5.29, "shift_against_O_pm_per_MV_per_cm": 0.84, "shift_against_O_pm_per_percent_of_strain": -1.03}, "O": {"coordination": 3.4, "bond_A": 2.14, "bader_charge_e": -1.36, "mean_born_charge_e": -2.63}}, "mean_stress_in_the_plane_GPa": 0.0, "anions'_mean_polar_shift_A": 0.272, "vacancies'_and_guest_anions'_sites": [{"what": "anion vacancy", "bonded_sites": ["Er", "Hf", "Zr"], "nearest_dopant_A": 2.0}], "effective_polar_frequency_per_cm": 304, "ions'_part_of_the_permittivity_33": {"linear": 19.7, "between fields of ±1 MV/cm": 19.7}, "with_the_ions_clamped": {"e33_C_per_m2": 0.6, "C33_GPa": 430}, "ions'_part_of_e33_C_per_m2": {"linear": -2.0, "between strains of ±0.5%": -2.0}}}, "tetragonal (P4₂/nmc)": {"orientation": "It has its fourfold axis in the film's plane.", "mean_static_permittivity": {"r²SCAN+rVV10": 40.1, "r²SCAN": 47.3, "PBEsol": 39.5, "LDA": 35.8}, "static_permittivity_normal_to_the_film": {"r²SCAN+rVV10": 43.8, "r²SCAN": 63.7, "PBEsol": 42.1, "LDA": 39.8}, "static_permittivity's_principal_values": {"r²SCAN+rVV10": [20.7, 38.2, 61.6], "r²SCAN": [21.2, 35.8, 84.9], "PBEsol": [22.2, 38.7, 57.6], "LDA": [21.9, 36.7, 49.0]}, "mean_optical_permittivity": {"r²SCAN+rVV10": 4.83, "r²SCAN": 4.8, "PBEsol": 5.25, "LDA": 5.27}, "gap_eV": {"r²SCAN+rVV10": 4.63, "r²SCAN": 4.6, "PBEsol": 4.1, "LDA": 4.13, "HSE06": 5.77}, "lattice_constants_A": {"r²SCAN+rVV10": [5.261, 5.054, 5.093], "r²SCAN": [5.277, 5.065, 5.11], "PBEsol": [5.252, 5.049, 5.086], "LDA": [5.206, 5.011, 5.04]}, "share_of_Hf_and_Zr_with_eight_bonds_of_those_that_vacancies_allow": {"r²SCAN+rVV10": 0.46, "r²SCAN": 0.42, "PBEsol": 0.42, "LDA": 0.57}, "what_explains_them_in_r²SCAN+rVV10": {"angles_deg": [91.0, 89.0, 90.0], "volume_per_cation_site_A3": 33.84, "density_g_per_cm3": 8.262, "by_element": {"Er": {"coordination": 7.4, "bond_A": 2.309, "bader_charge_e": 2.23, "mean_born_charge_e": 3.95, "shift_against_O_pm_per_MV_per_cm": 1.13}, "Hf": {"coordination": 6.4, "bond_A": 2.124, "bader_charge_e": 2.73, "mean_born_charge_e": 5.23, "shift_against_O_pm_per_MV_per_cm": 3.05}, "Zr": {"coordination": 6.6, "bond_A": 2.15, "bader_charge_e": 2.69, "mean_born_charge_e": 5.34, "shift_against_O_pm_per_MV_per_cm": 2.42}, "O": {"coordination": 3.3, "bond_A": 2.146, "bader_charge_e": -1.36, "mean_born_charge_e": -2.64}}, "mean_stress_in_the_plane_GPa": 1.3, "anions'_mean_tetragonal_shift_along_a_b_c_A": [0.27, 0.0, 0.05], "vacancies'_and_guest_anions'_sites": [{"what": "anion vacancy", "bonded_sites": ["Hf", "Hf", "Zr", "Zr"], "nearest_dopant_A": 4.1}], "effective_polar_frequency_per_cm": 216, "ions'_part_of_the_permittivity_33": {"linear": 38.9, "between fields of ±1 MV/cm": 61.3}}}, "monoclinic (P2₁/c)": {"orientation": "It has its long axis (when stress-free) along the film's normal and its twofold axis in the film's plane.", "mean_static_permittivity": {"r²SCAN+rVV10": 18.0, "r²SCAN": 18.5, "PBEsol": 18.9, "LDA": 17.9}, "static_permittivity_normal_to_the_film": {"r²SCAN+rVV10": 15.5, "r²SCAN": 15.9, "PBEsol": 16.2, "LDA": 15.3}, "static_permittivity's_principal_values": {"r²SCAN+rVV10": [15.2, 19.2, 19.7], "r²SCAN": [15.6, 19.7, 20.1], "PBEsol": [15.9, 20.1, 20.7], "LDA": [15.0, 19.0, 19.8]}, "mean_optical_permittivity": {"r²SCAN+rVV10": 4.68, "r²SCAN": 4.64, "PBEsol": 5.06, "LDA": 5.07}, "gap_eV": {"r²SCAN+rVV10": 4.15, "r²SCAN": 4.22, "PBEsol": 3.72, "LDA": 3.65, "HSE06": 5.27}, "lattice_constants_A": {"r²SCAN+rVV10": [5.261, 5.054, 5.293], "r²SCAN": [5.277, 5.065, 5.322], "PBEsol": [5.252, 5.049, 5.299], "LDA": [5.206, 5.011, 5.249]}, "what_explains_them_in_r²SCAN+rVV10": {"angles_deg": [98.5, 90.1, 90.0], "volume_per_cation_site_A3": 34.79, "density_g_per_cm3": 8.036, "by_element": {"Er": {"coordination": 6.8, "bond_A": 2.256, "bader_charge_e": 2.2, "mean_born_charge_e": 3.87, "shift_against_O_pm_per_MV_per_cm": 0.42}, "Hf": {"coordination": 6.6, "bond_A": 2.121, "bader_charge_e": 2.72, "mean_born_charge_e": 5.14, "shift_against_O_pm_per_MV_per_cm": 0.43}, "Zr": {"coordination": 6.6, "bond_A": 2.135, "bader_charge_e": 2.68, "mean_born_charge_e": 5.22, "shift_against_O_pm_per_MV_per_cm": 0.45}, "O": {"coordination": 3.4, "bond_A": 2.134, "bader_charge_e": -1.35, "mean_born_charge_e": -2.59}}, "mean_stress_in_the_plane_GPa": -1.1, "vacancies'_and_guest_anions'_sites": [{"what": "anion vacancy", "bonded_sites": ["Hf", "Hf", "Zr"], "nearest_dopant_A": 3.5}], "effective_polar_frequency_per_cm": 347, "ions'_part_of_the_permittivity_33": {"linear": 11.0, "between fields of ±1 MV/cm": 11.0}}}}, "r²SCAN+rVV10_structure_of_the_polar_phase": {"cell_A": [[10.521, 0.0, 0.0], [0.0, 10.109, 0.0], [0.004, 0.062, 10.179]], "fractional_positions": {"Er": "0.9879 0.9947 0.9976; 0.7665 0.4841 0.7416", "Hf": "0.9844 0.9901 0.5015; 0.0189 0.7589 0.2503; 0.9847 0.4907 0.4965; 0.0158 0.2580 0.7501; 0.7354 0.7587 0.4983; 0.7339 0.2557 0.4980; 0.4986 0.7635 0.7409; 0.5145 0.7586 0.2488; 0.4860 0.4904 0.0031; 0.4867 0.4882 0.5034; 0.5161 0.2570 0.7516; 0.2662 0.9910 0.2481; 0.2345 0.7575 0.0001; 0.2323 0.7581 0.4980; 0.2331 0.2614 0.0034", "Zr": "0.0167 0.7558 0.7499; 0.9852 0.4912 0.9999; 0.0174 0.2591 0.2499; 0.7652 0.9885 0.7469; 0.7678 0.9942 0.2552; 0.7406 0.7675 0.0181; 0.7657 0.4920 0.2510; 0.7352 0.2584 0.0019; 0.4841 0.9923 0.9970; 0.4839 0.9938 0.4972; 0.5149 0.2591 0.2502; 0.2595 0.9931 0.7500; 0.2672 0.4888 0.7504; 0.2675 0.4926 0.2519; 0.2335 0.2570 0.5000", "O": "0.8581 0.8486 0.8730; 0.8828 0.8514 0.6241; 0.8692 0.8544 0.3780; 0.8802 0.8515 0.1335; 0.9297 0.5948 0.8239; 0.8236 0.5918 0.5558; 0.9373 0.5881 0.3138; 0.8128 0.5882 0.0629; 0.8734 0.3444 0.8766; 0.8853 0.3507 0.6207; 0.8653 0.3556 0.3752; 0.8840 0.3597 0.1267; 0.9304 0.0868 0.8018; 0.8129 0.0836 0.5623; 0.9355 0.0900 0.3228; 0.8120 0.0942 0.0789; 0.6146 0.8596 0.8735; 0.6290 0.8887 0.6246; 0.6149 0.8905 0.3757; 0.6322 0.8996 0.1274; 0.5828 0.6455 0.5946; 0.6845 0.6626 0.3199; 0.5716 0.6573 0.0727; 0.6140 0.3916 0.8766; 0.6285 0.3812 0.6196; 0.6171 0.3954 0.3748; 0.6332 0.3936 0.1259; 0.6777 0.1499 0.8262; 0.5669 0.1541 0.5734; 0.6810 0.1599 0.3231; 0.5625 0.1604 0.0700; 0.3620 0.8556 0.8713; 0.3786 0.8564 0.6192; 0.3646 0.8543 0.3709; 0.3866 0.8553 0.1213; 0.4477 0.5917 0.8254; 0.3266 0.5958 0.5753; 0.4369 0.5928 0.3269; 0.3214 0.5923 0.0724; 0.3678 0.3553 0.8755; 0.3846 0.3546 0.6259; 0.3686 0.3575 0.3773; 0.3828 0.3558 0.1257; 0.4331 0.0857 0.8161; 0.3158 0.0900 0.5694; 0.4334 0.0892 0.3185; 0.3169 0.0888 0.0679; 0.1197 0.8854 0.8697; 0.1326 0.8929 0.6212; 0.1163 0.8947 0.3749; 0.1405 0.8880 0.1282; 0.1874 0.6539 0.8226; 0.0721 0.6553 0.5703; 0.1844 0.6593 0.3226; 0.0665 0.6614 0.0699; 0.1183 0.3932 0.8753; 0.1344 0.3937 0.6257; 0.1176 0.3940 0.3752; 0.1366 0.4009 0.1257; 0.1802 0.1579 0.8262; 0.0671 0.1581 0.5704; 0.1863 0.1590 0.3200; 0.0714 0.1712 0.0755"}}, "notes_on_the_results": {"doubts": ["In every method the tetragonal cell has distorted with the cell's own period, and only 42 to 57% of the Hf and Zr that could have eight bonds keep them. That can halve its permittivity.", "The tetragonal phase's ions don't respond linearly to fields of ±1 MV/cm in r²SCAN+rVV10, so its linear values may hold only for much smaller ones."]}, "run_times": ["one phase's search with PET-MAD, and its r²SCAN+rVV10 relaxations in our DFT code, 6 runs (95 atoms): 651 to 2,450 s each on 8 vCPUs (AMD EPYC).", "one phase's r²SCAN+rVV10 relaxations in our DFT code as a clamped film, with starts and steps from PET-MAD, 3 runs (95 atoms): 370 to 1,107 s each on 8 vCPUs (AMD EPYC, Intel Xeon).", "r²SCAN+rVV10 relaxations and responses to fields and strains, for 3 phases, in our DFT code (95 atoms): 3,514 s on 16 vCPUs (AMD EPYC).", "the phases relaxed again in r²SCAN, in our DFT code, with steps from PET-MAD (95 atoms): 367 s on 8 vCPUs (Intel Xeon).", "r²SCAN relaxations and responses to fields and strains, for 3 phases, in our DFT code (95 atoms): 3,966 s on 16 vCPUs (Intel Xeon Platinum 8488C).", "the phases relaxed again in PBEsol, in our DFT code, with steps from PET-MAD (95 atoms): 213 s on 8 vCPUs (Intel Xeon).", "PBEsol relaxations and responses to fields and strains, for 3 phases, in our DFT code (95 atoms): 1,957 s on 16 vCPUs (Intel Xeon).", "the phases relaxed again in LDA, in our DFT code, with steps from PET-MAD (95 atoms): 186 s on 8 vCPUs (AMD EPYC).", "LDA relaxations and responses to fields and strains, for 3 phases, in our DFT code (95 atoms): 1,017 s on 16 vCPUs (AMD EPYC).", "HSE06 single points in our DFT code, with a search for lower electronic states (95 atoms): 915 s on 16 vCPUs (AMD EPYC)."]}